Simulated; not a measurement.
{"material": "A free film of tetragonal (P4₂/nmc) Hf0.5Zr0.5O2 with (112) faces, 10 layers of cations thick, at its crystal's own lattice, bare", "series": ["A free film of tetragonal (P4₂/nmc) Hf0.5Zr0.5O2 with (112) faces, at its crystal's own lattice, bare. What changes is the thickness.", "A free film of a compound in the phase tetragonal (P4₂/nmc) with (112) faces, 10 layers of cations thick, at its crystal's own lattice, bare. What changes is the compound.", "A free film of Hf0.5Zr0.5O2 with faces that come from the fluorite cube's {110}, 10 layers of cations thick, at its crystal's own lattice, bare. What changes is the phase and its face."], "method": "Plane-wave PAW DFT in VASP 6.6.1, with static nuclei and a 600 eV cutoff, on a neutral periodic film of Hf10Zr10O40 with 14 Å of vacuum and a dipole correction. It was cut from the crystal's r²SCAN+rVV10 structure (indexed on a cell of 3.580, 3.580 and 5.181 Å at 90.0°, 90.0° and 90.0°), with a face of 5.062 × 7.243 Å at 90.0°. Hf and Zr fill alternate planes, which cross the film. Energies are on a 2×1 k-mesh that is shifted off Γ. Levels are on a 2×2 one with Γ, which can miss a band's edge, and so are HSE06's energies, as differences from r²SCAN+rVV10's. One-shot HSE06 is HSE06's energy and levels on r²SCAN+rVV10's orbitals, without self-consistency. There is no vibrational energy, substrate or electrode. The learned potential PET-MAD, with an electrostatic term of ours, relaxed 232 arrangements of a face on 1 cut between the layers of cations, with the inside held, and then 31 whole films. It also relaxed 22 starts made from the forms that like films take at another thickness or strain, in a smaller cell or in a like compound, or from its own with Hf and Zr exchanged. With steps from PET-MAD, r²SCAN+rVV10 relaxed 4 structures, and this is the lowest that keeps the phase. The others ended +0.06, +0.07 and -0.94 eV from it. No larger cell was searched, and no other phase unless this film or a like one fell into it. Every atom was free, with no symmetry. The other functionals' values are single points on that structure and on its crystal's. By our own marks, a film keeps its phase if at most a twentieth of its middle layers' bonds break, as few are new, and as vectors they lie within 0.3 Å of the crystal's on average, and keep 40% of the differences between their lengths. A bond that moves by over 1.2 Å counts as broken.", "known_errors": ["r²SCAN+rVV10's bare surface energies, as means over Wulff shapes, against 17 measured on oxides, nearly all by calorimetry on powders: 28% off on average (our mark is 25%), and 7 are too large in size; the changes between them are 79% off (mark 50%), and 37 of 49 go the right way. This missed our marks. The measurements disagree too: monoclinic ZrO2 has 3.45 J/m² by its heat of solution (Radha et al., 2009), and 1.93 by that of adsorbing water (Drazin and Castro, 2015).", "r²SCAN+rVV10's shifts of the outer atoms, against 18 from diffraction on TiO2, Al2O3, MgO and ZnO: 64% off on average (our mark is 40%), and 12 are too large in size; 16 of 18 have the right sign. This missed our marks.", "The crystals' ionisation energies in HSE06, one-shot or self-consistent, against 9 from photoemission on oxides and GaN: 7% off on average (our mark is 10%), and 3 are too large in size; the changes between them are 71% off (mark 50%), and 24 of 27 go the right way. This missed our marks.", "A search with twice the effort, from another seed, found a lower form, by over 0.02 J/m², in 0 of 40 bare films that keep their phase. The largest gain was 0.00 J/m², or 0% of their mean surface energy.", "The records give the forms so found, but a film with no such start may have missed as much.", "In PBEsol, Quantum ESPRESSO's energies for each area differ from VASP's by 1.1% on average, in 82 of our bare films.", "On average over the 306 of our bare Hf0.5Zr0.5O2 films that had both, one-shot HSE06 differs from self-consistent HSE06 by 0.2% in the energy for each area, +0.05 eV (+0.6%) in the ionisation energy and +0.13 eV (+2.4%) in the gap."], "doubts": ["Some of these results are doubtful; see the notes after them."], "thickness_at_the_crystal's_density_nm": 1.81, "r²SCAN+rVV10_phase": "Of the 96 bonds that its middle has as cut, it has broken 2, and it has made 0 new. As vectors they lie 0.14 Å from the crystal's, and have 111% of the differences between their lengths. The coordination there is 6.5. So it keeps its phase. It is only metastable, as another film that was found lies 0.94 eV a cell (47 meV per cation) lower in r²SCAN+rVV10, at the same lattice. Of the 96 bonds that that one's middle has as cut, it has broken 12, and it has made 0 new. As vectors they lie 0.56 Å from the crystal's, and have 116% of the differences between their lengths. The coordination there is 6.8. So it has left its phase, as it was cut. Of the compound's crystals that we calculated, each turned and strained to fit, the nearest to its middle is polar orthorhombic (Pca2₁), with the atoms a root-mean-square 0.05 Å off, and the next is non-polar orthorhombic (Pbcn), at 0.41 Å.", "energies": {"about": "The film's energy over that of its crystal, for the area of its two faces, so it's their mean.", "surface_energy_J_per_m2": {"r²SCAN+rVV10": 1.936, "r²SCAN": 1.663, "PBEsol": 1.576, "LDA": 1.856, "one-shot HSE06": 1.521, "spread_as_percent_of_the_main_value": 21}, "the_compound's_usual_phase": "monoclinic (P2₁/c)", "the_film's_energy_over_that_phase's_crystal_meV_per_cation": {"r²SCAN+rVV10": 537.9, "r²SCAN": 494.8, "PBEsol": 467.2, "LDA": 509.3, "one-shot HSE06": 474.1}, "its_own_crystal's_part_of_that_meV_per_cation": {"r²SCAN+rVV10": 94.9, "r²SCAN": 114.1, "PBEsol": 106.6, "LDA": 84.7, "one-shot HSE06": 125.9}}, "r²SCAN+rVV10_stress": {"about": "The film's stress beyond its crystal's, as the mean of its two faces. It's positive where a face would shrink, and x is along the cell's first axis.", "surface_stress_N_per_m": {"xx": -3.1, "yy": 4.54, "xy": -0.03}}, "levels_eV": {"the_top's_vacuum_over_the_bottom's": {"r²SCAN+rVV10": 0.0, "r²SCAN": 0.0, "PBEsol": 0.0, "LDA": 0.0}, "about_the_edges": "Against the vacuum beside each face. The film's own edges are its last filled and first empty levels, wherever in the film they lie. The crystal's edges are those of the bulk, placed by the mean potential at the middle layers' cations, so they leave out surface states and confinement.", "the_film's_own_edges": {"r²SCAN+rVV10": {"top": {"ionisation_energy": 6.53, "electron_affinity": 2.42}, "bottom": {"ionisation_energy": 6.52, "electron_affinity": 2.42}, "gap": 4.11}, "one-shot HSE06": {"top": {"ionisation_energy": 7.28, "electron_affinity": 1.96}, "bottom": {"ionisation_energy": 7.27, "electron_affinity": 1.95}, "gap": 5.32}}, "the_crystal's_edges": {"r²SCAN+rVV10": {"top": {"ionisation_energy": 7.21, "electron_affinity": 2.39}, "bottom": {"ionisation_energy": 7.21, "electron_affinity": 2.39}, "gap": 4.82}, "one-shot HSE06": {"top": {"ionisation_energy": 7.92, "electron_affinity": 1.88}, "bottom": {"ionisation_energy": 7.91, "electron_affinity": 1.88}, "gap": 6.04}}}, "r²SCAN+rVV10_structure": {"about": "Coordinations are Hoppe's effective ones, with their weighted bond lengths. An anion's charge is Bader's, with its hydrogens'. A face's anions are those down to 1.2 Å under its outer layer of cations.", "space_group_within_0.05_A": "P2_1", "its_cut_leaves_two_like_faces": true, "the_crystal": {"coordination": 6.7, "bond_A": 2.15, "bader_charge_e": 2.68, "anions": ["8 O on 4 cations at 2.22 Å, -1.34 e"]}, "layers_of_cations_from_the_top": {"coordination": [5.2, 5.9, 6.6, 6.4, 6.6, 6.6, 6.4, 6.6, 5.9, 5.2], "bond_A": [2.076, 2.1, 2.142, 2.135, 2.143, 2.143, 2.135, 2.142, 2.1, 2.076], "bader_charge_e": [2.6, 2.64, 2.68, 2.68, 2.68, 2.68, 2.68, 2.68, 2.64, 2.6]}, "spacings_between_them_A": [1.492, 2.05, 1.757, 1.837, 1.812, 1.836, 1.757, 2.051, 1.492], "their_changes_from_the_crystal's_percent": [-17.6, 13.3, -2.9, 1.4, 0.1, 1.4, -2.9, 13.3, -17.6], "each_face's_anions_and_any_foreign_ones_inside": {"top": ["2 O on 2 cations at 2.01 Å, -1.25 e", "2 O on 3 cations at 2.11 Å, -1.31 e"], "bottom": ["2 O on 2 cations at 2.01 Å, -1.25 e", "2 O on 3 cations at 2.11 Å, -1.31 e"]}, "cell_A": [[5.062, 0.0, 0.0], [0.0, 7.243, 0.0], [0.0, 0.0, 31.7]], "fractional_positions": {"O": "0.8997 0.5942 0.7787; 0.3778 0.1859 0.7696; 0.8967 0.0785 0.7546; 0.3467 0.5821 0.7509; 0.3691 0.8758 0.7107; 0.8012 0.3786 0.7068; 0.8629 0.7793 0.7001; 0.2949 0.3267 0.6942; 0.7537 0.0955 0.6536; 0.2825 0.6333 0.6480; 0.7744 0.5636 0.6360; 0.2338 0.0659 0.6345; 0.2567 0.3598 0.5926; 0.7435 0.8597 0.5905; 0.7617 0.2952 0.5824; 0.2454 0.8070 0.5796; 0.7675 0.5929 0.5359; 0.2644 0.1078 0.5340; 0.2662 0.5443 0.5230; 0.7667 0.0546 0.5219; 0.2665 0.8395 0.4782; 0.7656 0.3500 0.4770; 0.7639 0.7863 0.4661; 0.2665 0.3011 0.4642; 0.7441 0.0873 0.4204; 0.2605 0.5990 0.4176; 0.2420 0.0346 0.4095; 0.7555 0.5344 0.4074; 0.7323 0.8285 0.3655; 0.2734 0.3307 0.3640; 0.7816 0.2605 0.3520; 0.2521 0.7990 0.3464; 0.7932 0.5676 0.3058; 0.3616 0.1152 0.2999; 0.2995 0.5157 0.2933; 0.8676 0.0183 0.2893; 0.8450 0.3122 0.2491; 0.3949 0.8158 0.2454; 0.8762 0.7082 0.2304; 0.3981 0.3000 0.2213", "Zr": "0.0712 0.8117 0.7540; 0.5720 0.1171 0.7171; 0.0057 0.3185 0.6448; 0.5021 0.5824 0.5863; 0.0018 0.8228 0.5274; 0.5013 0.0711 0.4727; 0.0011 0.3116 0.4138; 0.5042 0.5760 0.3552; 0.0703 0.7771 0.2829; 0.5696 0.0825 0.2460", "Hf": "0.0900 0.3613 0.7534; 0.5375 0.6015 0.6961; 0.0040 0.8403 0.6391; 0.4951 0.0843 0.5868; 0.0012 0.3277 0.5298; 0.5006 0.5666 0.4701; 0.9940 0.8100 0.4132; 0.5025 0.0542 0.3609; 0.0360 0.2926 0.3039; 0.5883 0.5329 0.2466"}}, "notes_on_the_results": {"doubts": ["Any faces with which it leaves its phase are passed over, so its faces needn't be those that it has at other thicknesses.", "No barrier towards the lower film was calculated, so this one may only rest on a shoulder on the way there."]}, "run_times": ["a crystal's r²SCAN+rVV10 relaxation in VASP, with steps from PET-MAD, 5 runs (12 to 24 atoms): 246 to 776 s each on 16 vCPUs (AMD EPYC, Intel Xeon).", "a search of the faces with the learned potential PET-MAD, 2 runs (60 atoms): 253 to 306 s each on 16 vCPUs (AMD EPYC, Intel Xeon).", "a film's r²SCAN+rVV10 relaxation in VASP, with steps from PET-MAD, 4 runs (60 atoms): 697 to 836 s each on 16 vCPUs (AMD EPYC, Intel Xeon).", "relaxations with the learned potential PET-MAD, 2 runs (60 atoms): 121 to 138 s each on 8 vCPUs (AMD EPYC, Intel Xeon).", "a film's single points in VASP, in r²SCAN+rVV10, r²SCAN, PBEsol and the LDA, with Bader's charges by critic2 (60 atoms): 846 s on 16 vCPUs (Intel Xeon).", "a film's one-shot HSE06 single point in VASP, after one in r²SCAN+rVV10 (60 atoms): 855 s on 16 vCPUs (Intel Xeon).", "a crystal's single points in VASP, in r²SCAN+rVV10, r²SCAN, PBEsol and the LDA, with Bader's charges by critic2 (12 atoms): 160 s on 8 vCPUs (Intel Xeon).", "a crystal's one-shot HSE06 single point in VASP, after one in r²SCAN+rVV10, 3 runs (12 atoms): 203 to 254 s each on 8 vCPUs (AMD EPYC).", "a crystal's single points in VASP, in r²SCAN+rVV10, r²SCAN, PBEsol and the LDA, with Bader's charges by critic2, 2 runs (12 atoms): 192 to 322 s each on 16 vCPUs (AMD EPYC)."]}